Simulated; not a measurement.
{"formula": "KLaMo2O8", "space_group": "P-3m1", "property": "effective masses", "method": {"name": "r²SCAN without spin–orbit coupling or phonons, as the bare bands' conductivity masses, averaged over each edge's carriers at 300 K", "program": "The DFT code and BoltzTraP2 26.3.1", "known_error": "We have no test on bands as narrow as its holes', whose masses depend strongly on the functional, and whose real carriers often hop as small polarons, while in our tests the electrons' masses of 12 semiconductors were 8% off HSE06's."}, "notes": ["A carrier's mass is the harmonic mean over directions.", "The distance to the next band is the least at one k-point, among the states within 0.1 eV of the edge.", "The remaining notes are on the crystal's structure and ground state.", "In a wide-gap oxide of Ti, V, Nb, Ta, Mo or W, the gap in r²SCAN is typically 0 to 15% below the measured edge of absorption, by our tests."], "caution": "The crystal's structure or ground state is in some doubt; see the notes after the results.", "structure": {"cell": {"a": 6.064, "c": 7.572}, "sites": [["K", "1a", 0, 0, 0], ["La", "1b", 0, 0, 0.5], ["Mo", "2d", "1/3", "2/3", 0.2153], ["O", "2d", "1/3", "2/3", 0.9881], ["O", "6i", 0.173, 0.827, 0.2932]], "relaxed_in": "r²SCAN", "starting_structure": "a calculated one from the Open Quantum Materials Database"}, "values": {"electron_mass_mₑ": 2.2, "electron_masses_by_direction_mₑ": {"in the ab plane": 1.5, "along c": 22}, "electron_density_of_states_mass_mₑ": 4.2, "effective_density_of_conduction_states_at_300_K_per_cm3": 2.2e+20, "conduction_bottom_at": "Γ", "distance_to_the_next_conduction_band_eV": 0.0, "hole_mass_mₑ": 4.8, "hole_masses_by_direction_mₑ": {"in the ab plane": 3.9, "along c": 9.3}, "hole_density_of_states_mass_mₑ": 12, "effective_density_of_valence_states_at_300_K_per_cm3": 1.1e+21, "valence_top_at": "M", "distance_to_the_next_valence_band_eV": 0.0}, "ground_state": {"method": "r²SCAN", "program": "dft", "energy_above_hull_meV_per_atom": 64, "magnetic_order": "none"}, "notes_on_the_results": {"notes": ["Two bands meet at the conduction bottom, to within 5 meV.", "The remaining notes are on the crystal's structure and ground state.", "The crystal lies 64 meV per atom above another structure of this formula, one from our own calculations in space group I-4."]}, "run_times": {"this_property": ["r²SCAN single point with band energies, 2 runs (12 atoms, 36 k-points): 6 s (bands at 1 k-point) and 20 s (bands at 38 k-points) on 4 vCPUs (Intel Xeon).", "r²SCAN single point with band energies, 4 runs (12 atoms, 36 k-points): from 7 s (bands at 320 k-points) to 33 s (bands at 233 k-points) on 16 vCPUs, summing to 75 s.", "BoltzTraP2, band interpolation and Boltzmann transport (12 atoms, 10 bands, 486 irreducible k-points): 7 s on 4 vCPUs (Intel Xeon).", "Together these used 22 vCPU-minutes."]}}